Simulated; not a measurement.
{"formula": "Sr7Pd4O15", "space_group": "Pc", "property": "band gap", "method": {"name": "HSE06, without phonons or spin–orbit coupling, but for the values that name the coupling", "program": "dft", "known_error": "We have no test on such crystals, and in our tests on nine compounds of Pd, Pt or Ir without moments, none an oxide, fluoride or chloride, HSE06 missed the measured gap by 0.3 eV on average, either way."}, "notes": ["If this gap lies between the filled and the empty d levels of Pd, excitations within that shell can absorb light far below it.", "Coordinates of k are in the reciprocal axes of the conventional cell."], "structure": {"cell": {"a": 6.88, "b": 9.805, "c": 10.871, "beta": 92.24}, "sites": [["Sr", "2a", 0, 0.0562, 0], ["Sr", "2a", 0.0111, 0.4415, 0.9428], ["Sr", "2a", 0.1653, 0.258, 0.2752], ["Sr", "2a", 0.3626, 0.3993, 0.6648], ["Sr", "2a", 0.5031, 0.2394, 0.9641], ["Sr", "2a", 0.6447, 0.1092, 0.2737], ["Sr", "2a", 0.8444, 0.2365, 0.671], ["Pd", "2a", 0.2261, 0.0738, 0.7496], ["Pd", "2a", 0.4204, 0.0945, 0.5415], ["Pd", "2a", 0.5859, 0.4198, 0.3974], ["Pd", "2a", 0.7801, 0.4259, 0.1881], ["O", "2a", 0.0522, 0.4898, 0.1812], ["O", "2a", 0.1435, 0.2269, 0.8523], ["O", "2a", 0.1581, 0.1696, 0.5935], ["O", "2a", 0.2956, 0.0545, 0.3817], ["O", "2a", 0.3294, 0.0798, 0.1281], ["O", "2a", 0.3583, 0.47, 0.9362], ["O", "2a", 0.4268, 0.2735, 0.4606], ["O", "2a", 0.4991, 0.3635, 0.2199], ["O", "2a", 0.5036, 0.1503, 0.7211], ["O", "2a", 0.6733, 0.0205, 0.4973], ["O", "2a", 0.7051, 0.4187, 0.8101], ["O", "2a", 0.716, 0.4375, 0.5596], ["O", "2a", 0.8376, 0.2679, 0.0805], ["O", "2a", 0.8377, 0.3219, 0.3456], ["O", "2a", 0.9617, 0.0038, 0.2546]], "relaxed_in": "r²SCAN", "starting_structure": "a guess, made by putting other elements into another crystal's structure, and relaxing or resizing it with learned potentials"}, "values": {"band_gap_eV": 2.65, "gap_type": "indirect", "valence_top_at": "zone-boundary point k = (0.5, 0.5, 0)", "conduction_bottom_at": "Γ", "least_direct_gap_eV": 2.7, "least_direct_gap_at": "zone-boundary point k = (0.5, 0, 0)", "band_gap_with_spin_orbit_eV": 2.64}, "ground_state": {"method": "r²SCAN", "program": "dft", "energy_above_hull_meV_per_atom": 0, "band_gap_eV": 1.44, "magnetic_order": "none"}, "notes_on_the_results": {"notes": ["The gap with spin–orbit coupling is HSE06's, less the 0.01 eV that the coupling takes from the gap in r²SCAN on this structure."]}, "run_times": {"this_property": ["HSE06 single point with band energies (52 atoms, 16 k-points, bands at 4 k-points): 2.3 min on 32 vCPUs (Intel Xeon).", "r²SCAN+SOC single point with band energies (52 atoms, 16 k-points, with a search for the band edges over many further k-points): 6.7 min on 16 vCPUs (AMD EPYC).", "Together these used 3.0 vCPU-hours.", "Of these, the runs added for a study of the band edges with spin–orbit coupling (methods run: r²SCAN+SOC) used 1.8 vCPU-hours.", "A calculation may also rest on runs that weren't added for it."]}}